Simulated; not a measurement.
{"material": "amorphous Ge₅₀As₁₇Se₂₄S₉", "nominal_atomic_percent": {"As": 17.0, "Ge": 50.0, "S": 9.0, "Se": 24.0}, "how_its_cells_were_made": "A learned potential (a NEP) cooled 6 melts of about 100 atoms (starting temperature 1200 K) at 0.7 K/ps, under 0.3 GPa, and another, PET-MAD, annealed them. VASP, in r²SCAN+rVV10 without spin, then relaxed each glass's atoms and volume at 0 K. The melts were cooled under a load, which was chosen to bring six trial glasses near their measured densities. So fast a quench leaves more disorder than a real glass has, and the composition may really crystallise or unmix.", "cell": "Number 6 of 6. One cell's values scatter about the glass's.", "atoms_in_the_cell": {"As": 18, "Ge": 52, "S": 9, "Se": 25}, "structure": {"method": "A learned potential's quench, last relaxed in r²SCAN+rVV10 by our DFT code.", "cubic_cell_side_angstrom": 13.795, "positions_angstrom": {"As": [[12.03, 11.73, 0.57], [3.88, 5.19, 5.25], [5.26, 9.33, 3.42], [13.32, 4.0, 1.79], [11.21, 1.98, 8.15], [1.39, 4.97, 0.49], [2.67, 3.2, 4.15], [7.68, 2.4, 5.45], [3.59, 2.53, 9.74], [4.48, 13.25, 1.39], [3.91, 12.25, 9.38], [13.3, 1.89, 11.05], [0.15, 0.12, 9.51], [0.09, 11.76, 10.71], [0.16, 9.9, 3.22], [0.46, 7.35, 3.49], [1.62, 11.18, 4.65], [0.4, 4.13, 4.06]], "Ge": [[3.35, 9.46, 4.89], [2.35, 7.2, 5.08], [5.21, 7.43, 12.16], [13.34, 0.57, 6.92], [0.24, 1.68, 1.15], [7.91, 12.37, 3.55], [12.31, 12.0, 6.52], [7.83, 9.14, 5.95], [2.56, 0.44, 8.97], [5.96, 8.94, 7.69], [4.21, 7.71, 1.94], [0.7, 11.31, 0.68], [5.93, 11.44, 2.31], [2.02, 5.26, 8.33], [1.35, 9.09, 13.53], [11.17, 0.7, 11.65], [3.43, 9.33, 12.13], [8.9, 12.97, 8.43], [1.74, 7.28, 1.36], [4.9, 13.54, 12.77], [3.59, 11.82, 11.73], [1.43, 12.61, 12.55], [12.72, 2.1, 4.77], [2.24, 12.33, 2.4], [11.77, 12.11, 11.93], [7.96, 4.64, 8.24], [4.67, 5.57, 2.98], [11.28, 8.66, 7.58], [9.16, 9.51, 0.67], [3.23, 4.0, 1.82], [11.89, 10.68, 4.39], [9.61, 6.98, 0.16], [9.61, 6.83, 3.91], [8.83, 10.73, 9.5], [0.13, 8.01, 9.96], [9.56, 3.15, 6.86], [3.58, 1.78, 12.06], [6.05, 1.55, 9.25], [6.68, 5.27, 1.57], [8.38, 12.86, 13.68], [2.2, 10.73, 8.35], [1.25, 1.26, 12.74], [12.63, 6.45, 13.04], [9.65, 1.23, 9.75], [12.82, 5.65, 6.29], [9.91, 11.0, 2.77], [4.39, 3.62, 13.45], [12.48, 4.2, 9.44], [7.07, 0.0, 5.39], [11.98, 0.38, 1.17], [5.5, 1.43, 2.59], [7.07, 7.39, 10.34]], "S": [[13.36, 8.72, 12.17], [12.31, 10.5, 8.28], [4.17, 10.24, 6.88], [8.68, 8.94, 2.92], [7.0, 0.15, 12.12], [10.49, 1.5, 13.62], [9.09, 8.85, 8.18], [6.08, 7.41, 0.56], [0.11, 3.86, 7.56]], "Se": [[3.67, 5.59, 12.19], [8.99, 5.19, 1.92], [6.67, 12.87, 7.54], [1.15, 7.39, 7.12], [11.7, 7.54, 1.31], [0.77, 5.66, 10.47], [8.08, 3.05, 10.25], [7.69, 6.75, 5.52], [6.07, 3.1, 7.13], [7.88, 0.48, 2.03], [6.51, 9.96, 9.97], [11.17, 0.62, 3.39], [11.01, 3.95, 5.11], [2.06, 0.58, 6.65], [2.59, 8.77, 9.93], [4.82, 0.21, 4.65], [6.73, 3.62, 13.68], [1.28, 0.67, 3.05], [10.08, 10.4, 11.5], [10.46, 6.01, 11.95], [9.95, 12.6, 6.34], [6.88, 10.72, 0.19], [11.41, 8.49, 5.25], [5.35, 6.84, 8.62], [11.29, 6.36, 8.29]]}}, "density": {"method": "The volume that VASP's r²SCAN+rVV10 gave after the learned potential's quench.", "known_error": "It was about 4% under the measured density in 32 chalcogenide glasses and films.", "g_per_cm3": 4.67}, "thermal_conductivity": {"method": "Calculated by the harmonic theory of Allen and Feldman, in r²SCAN+rVV10 without spin, by our plane-wave PAW DFT code. That relaxed the cell's atoms again at its volume, to 0.003 eV/Å, and found its force constants by perturbation theory, at 300 eV and Γ. They were interpolated to 4×4×4 wavevectors. The long-ranged forces of the Born charges are left out in this cell, and the levels there are smeared by 0.05 eV. A mode's diffusivity sums its couplings to the others by the heat flux, and we gave that sum's delta function a Gaussian's standard deviation of 0.47 meV, which is four spacings of the lower half of the modes. The modes have Bose–Einstein statistics, and the structure is frozen at every temperature. Anharmonicity, the long free paths of sound waves, any electrons' heat and a film's interfaces are left out.", "known_error": "It usually reads low, and it failed its check on changes. For about 35 chalcogenide glasses and films at room temperature, it gave a median of about 0.75 of the measured value, and 0.6 to 1.15 for eight in ten. Most bulk selenides read about 0.7, as did Ge₂Sb₂Te₅, the best-measured film, while one laboratory's films and two Te-rich glasses mostly read high. It followed the changes among bulk Ge–Ga–Se glasses, but among like tellurides it did worse than assuming none. Other temperatures are unchecked, and many such glasses soften or crystallise below 600 K.", "at_300_k_w_per_m_k": 0.21, "along_x_y_and_z_at_300_k_w_per_m_k": [0.213, 0.196, 0.219], "by_temperature_w_per_m_k": {"100 K": 0.182, "150 K": 0.198, "200 K": 0.204, "250 K": 0.208, "300 K": 0.21, "400 K": 0.211, "500 K": 0.212, "600 K": 0.213}, "notes_on_the_results": {"cautions": ["Its response to a field was very uneven, or off by over 10% by the program's estimate, so it was run again without the field."]}}, "run_times": ["r²SCAN+rVV10 relaxation, perturbation theory with a field and Allen–Feldman sums in our DFT code (104 atoms): 885 s on 16 vCPUs (AMD EPYC).", "r²SCAN+rVV10 relaxation, perturbation theory and Allen–Feldman sums in our DFT code (104 atoms): 819 s on 16 vCPUs (AMD EPYC)."]}